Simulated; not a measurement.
{"formula": "Ni3Sn2Se2", "space_group": "R-3m", "property": "orbital make-up of the electronic states", "method": {"name": "r²SCAN, with Löwdin's projections of the states", "program": "our DFT code", "known_error": "In our tests on 61 crystals, our DFT code and VASP agreed within 0.05 eV on a centre and 1 point on a share nine times in ten, but another choice of orbitals often changes a share by 10 to 60% of itself, and typically moves a centre by 0.1 eV, or by 0.3 for an early metal's d and 0.7 for a metal's p."}, "notes": ["Our DFT code projects the states on free atoms' orbitals, made orthogonal by Löwdin's method, and our own script averages over energy, so counts and shares are approximate.", "A shell's centre is the mean energy of the middle 80% of its filled states, over all its element's atoms, and its marks are the means around their 10% and 90% points. Its count includes its share of the bonds, so a formally empty shell has one too.", "Energies are from the Fermi level, and states are counted down to −12 eV, or −17 for Sn 5s, Sn 5p and Se 4p. A shell may have gaps between its marks, so its centre is a mean and needn't be a level. Weight in a distant band can pull a mark far out, and the centre too.", "Densities of states are of both spins, and are converged to about 5%, except beside narrow peaks and in dips. Those at the Fermi level are averaged over about 0.1 eV, so beside a steep edge they take in its tail.", "The rest of the states lies in shells that aren't named, such as most elements' outer s, or in no orbital, as between the atoms. Most metals' empty p shells aren't projected on, so their neighbours' counts and shares take in part of that weight.", "These states are calculated without spin–orbit coupling, which would split Se 4p and Sn 5p."], "structure": {"cell": {"a": 5.536, "c": 13.756}, "sites": [["Ni", "9d", 0.5, 0, 0.5], ["Sn", "3a", 0, 0, 0], ["Sn", "3b", 0, 0, 0.5], ["Se", "6c", 0, 0, 0.2848]], "relaxed_in": "r²SCAN", "starting_structure": "a calculated one from the Open Quantum Materials Database"}, "values": {"filled_shells": {"Ni 3d": {"electrons_per_atom": 8.9, "centre_eV": -1.99, "lower_mark_eV": -3.8, "upper_mark_eV": -0.8}, "Sn 5s": {"electrons_per_atom": 1.7, "centre_eV": -7.29, "lower_mark_eV": -9.1, "upper_mark_eV": -2.1}, "Sn 5p": {"electrons_per_atom": 2.4, "centre_eV": -3.78, "lower_mark_eV": -8.6, "upper_mark_eV": -1.3}, "Se 4p": {"electrons_per_atom": 4.5, "centre_eV": -4.45, "lower_mark_eV": -7.3, "upper_mark_eV": -1.3}}, "states_at_the_fermi_level_per_eV_per_atom": 0.52, "mean_states_per_eV_per_atom_in_ranges_from_the_fermi_level": {"−1.5 to 0 eV": 1.03, "−0.3 to 0 eV": 0.76, "0 to 0.3 eV": 0.38, "0 to 1.5 eV": 0.36}, "shares_at_the_fermi_level_percent": {"Ni 3d": 55, "Se 4p": 19, "Sn 5p": 10, "Sn 5s": 10, "the rest": 5}, "states_at_the_fermi_level_per_eV_per_atom_of_its_element": {"Ni 3d": 0.67, "Sn 5s": 0.19, "Sn 5p": 0.19, "Se 4p": 0.35}}, "ground_state": {"method": "r²SCAN", "program": "our DFT code", "energy_above_hull_meV_per_atom": 67, "magnetic_order": "none"}, "notes_on_the_results": {"notes": ["Within 1.5 eV of the Fermi level the density of states, per eV and atom and averaged over about 0.1 eV, is highest (3.03) at the lower end of that range. Within 1.5 eV of the Fermi level it is lowest (0.15) at −0.85 eV."]}, "run_times": {"this_property": ["Our DFT code, r²SCAN single point with density of states (7 atoms, 8×8×8 k-mesh, 15×15×15 k-mesh for the density of states): 18 s on 16 vCPUs (AMD EPYC)."]}}